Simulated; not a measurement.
{"material": "amorphous Si₇₁Al₂₄Mg₅ oxide", "family": "silicate glasses and oxynitrides", "design": {"base": "Si", "second": "Al", "second_percent": 24, "third": "Mg", "third_percent": 5, "fourth": null, "fourth_percent": 0, "nitrogen": 0}, "nominal_atomic_percent": {"Al": 8.48, "Mg": 1.77, "O": 64.66, "Si": 25.09}, "method": "One cell of this glass, which learned potentials quenched from the melt and DFT then relaxed. One cell's values scatter about the glass's. Springs kept the hot anions from pairing. So fast a quench leaves more disorder than a real glass has, and the composition may really crystallise or unmix. VASP then calculated the cells in r²SCAN+rVV10 at one k-point, without spin. A cell counts as relaxed if no force is over 0.15 eV/Å. A learned potential proposes how the ions follow a strain or a field, and directions in which it slides are pinned. That can leave one cell's modulus a fifth too high. The moduli are Voigt's averages, an upper bound. Neighbours are counted within 1.32 times the cation's usual distance to its three nearest anions, and their means are over the cations. The mean bond length averages each kind of bond's median. The formation energy is from the elements' crystals and molecules, whose runs had their own cutoff and k-meshes, with no correction. The electrons' responses are plain r²SCAN's. The spectrum is of independent electrons on a finer mesh, with the empty bands raised by HSE06's shift. Tauc's line is fitted where α is 30,000 to 200,000 per cm, and no gap is given where it ends well below the cells' lowest transitions. The index is at 633 nm, from ε∞ in a finite field, with that spectrum's dispersion.", "check_against_measurements": {"summary": "Against measurements on dense films and bulk glasses of oxides and oxynitrides, this method's mean error, and its root-mean-square error in a change, were: density 1% low and 5% (45 cases); Young's modulus 18% low and 21% (29 cases); index 1% high and 3% (34 cases); dielectric constant κ 3% low and 37% (76 cases); Tauc gap 13% low and 23% (31 cases, and 1 with no value). Over amorphous materials of all sorts, they were 1% high and 2% for 50 bond lengths, and 1% high and 13% for 53 coordination numbers. No formation energy or thermal conductivity was compared.", "properties": {"density": {"bar": "met", "least_change_taken_as_resolved": "12%"}, "Young's modulus": {"bar": "missed, with an error in a change of 21% (23% among films), against a bar of 11% and 64% for predicting no change", "least_change_taken_as_resolved": "26%"}, "refractive index": {"bar": "missed, with an error in a change of 4.1% among films, against a bar of 3.5% and 19% for predicting no change", "least_change_taken_as_resolved": "7%"}, "dielectric constant κ": {"bar": "missed, with an error in a change of 37% (45% among films), against a bar of 15% and 90% for predicting no change", "least_change_taken_as_resolved": "57%"}, "Tauc gap": {"bar": "missed, with an error in a change of 23%, against a bar of 9% and 39% for predicting no change", "least_change_taken_as_resolved": "26%"}, "mean bond length": {"bar": "missed, with an error in a change of 2.7% among films, against a bar of 2% and 22% for predicting no change", "least_change_taken_as_resolved": "4%"}, "mean coordination number": {"bar": "missed, with an error in a change of 13% (15% among films), against a bar of 10% and 69% for predicting no change", "least_change_taken_as_resolved": "17%"}}}, "atoms_in_the_cell": {"Al": 10, "Mg": 1, "O": 66, "Si": 25}, "density_g_per_cm3": 2.41, "youngs_modulus_gpa": 73.581, "mean_coordination": 4.028, "mean_bond_length_angstrom": 1.671, "formation_energy_ev_per_atom": -2.98, "static_dielectric_constant": 4.772, "refractive_index": 1.511, "tauc_gap_ev": 6.483, "bulk_modulus_gpa": 52.499, "shear_modulus_gpa": 29.051, "electronic_dielectric_constant": 2.258, "hse06_gap_between_levels_at_gamma_ev": 5.625, "failures": [], "structure_from_the_learned_potential": {"cubic_cell_side_angstrom": 11.244, "positions_angstrom": {"Al": [[7.592, 3.988, 1.64], [10.702, 7.27, 3.484], [9.108, 2.063, 6.585], [10.877, 0.602, 8.278], [6.253, 10.276, 2.173], [4.981, 4.992, 9.88], [1.529, 9.944, 8.335], [11.027, 7.033, 10.914], [4.028, 4.453, 1.679], [2.9, 3.317, 9.925]], "Mg": [[8.581, 9.157, 3.147]], "O": [[5.19, 8.991, 2.476], [8.78, 1.643, 4.929], [3.224, 1.696, 9.602], [2.401, 10.216, 2.713], [3.513, 4.625, 8.706], [9.509, 7.709, 2.195], [8.007, 3.097, 7.346], [3.29, 8.126, 4.095], [0.656, 8.474, 3.649], [0.162, 6.633, 9.302], [7.186, 10.346, 3.81], [1.553, 3.034, 4.064], [2.838, 10.353, 9.324], [4.965, 9.957, 4.959], [6.473, 4.701, 0.543], [7.199, 7.206, 1.014], [0.992, 6.663, 0.828], [1.149, 1.195, 2.135], [1.025, 0.1, 7.207], [9.275, 0.41, 7.438], [1.309, 3.801, 9.01], [1.253, 8.442, 7.626], [3.961, 3.774, 4.858], [9.434, 8.001, 4.652], [11.22, 1.653, 9.626], [5.922, 7.529, 4.533], [5.779, 1.27, 4.449], [8.88, 3.317, 0.689], [9.753, 11.127, 11.181], [10.064, 4.066, 9.702], [7.756, 9.931, 1.324], [1.476, 5.926, 7.226], [3.095, 0.284, 0.531], [6.938, 11.076, 6.385], [7.441, 0.861, 11.077], [5.146, 11.12, 10.238], [2.156, 3.54, 6.633], [10.311, 8.58, 10.916], [0.386, 0.811, 4.668], [10.35, 2.602, 3.163], [5.227, 6.562, 10.539], [4.819, 6.017, 1.915], [11.242, 10.335, 9.226], [8.651, 9.119, 6.977], [6.355, 1.668, 8.794], [7.405, 10.523, 8.925], [10.653, 2.547, 7.401], [8.333, 5.332, 2.471], [8.924, 0.669, 2.285], [6.481, 4.807, 4.801], [2.015, 10.033, 5.279], [0.867, 10.273, 0.564], [10.322, 7.052, 6.922], [7.437, 2.64, 2.87], [0.161, 4.212, 0.801], [5.474, 3.108, 6.803], [2.374, 4.672, 2.08], [5.108, 5.788, 6.428], [2.806, 1.322, 5.546], [3.914, 4.074, 11.111], [7.73, 6.764, 6.253], [9.551, 5.952, 0.206], [4.92, 3.108, 2.453], [5.767, 0.658, 1.946], [0.091, 5.719, 3.094], [6.265, 4.282, 9.01]], "Si": [[6.206, 11.003, 4.946], [0.456, 7.077, 7.809], [5.825, 1.908, 2.93], [8.45, 0.076, 0.823], [8.902, 1.891, 3.356], [6.565, 3.079, 8.03], [1.876, 11.12, 1.49], [8.03, 10.524, 7.44], [11.038, 3.068, 8.924], [1.573, 0.268, 5.648], [5.222, 4.271, 5.737], [0.554, 1.926, 3.448], [0.97, 5.342, 1.772], [9.969, 4.281, 0.074], [10.868, 10.044, 10.821], [2.651, 2.921, 5.236], [2.051, 9.157, 3.899], [9.044, 7.726, 6.212], [8.603, 6.565, 1.497], [3.557, 0.237, 10.209], [6.575, 0.43, 9.771], [2.167, 4.628, 7.787], [4.826, 8.606, 3.989], [5.884, 6.248, 0.737], [6.376, 6.321, 5.49]]}}, "structure_relaxed_by_dft": {"cubic_cell_side_angstrom": 11.224, "positions_angstrom": {"Al": [[7.556, 3.991, 1.639], [10.673, 7.257, 3.48], [9.1, 2.067, 6.574], [10.868, 0.614, 8.262], [6.25, 10.247, 2.162], [4.969, 4.994, 9.864], [1.528, 9.932, 8.308], [11.008, 7.022, 10.899], [4.015, 4.449, 1.679], [2.901, 3.315, 9.905]], "Mg": [[8.601, 9.176, 3.157]], "O": [[5.183, 8.964, 2.457], [8.762, 1.639, 4.927], [3.244, 1.701, 9.571], [2.405, 10.212, 2.717], [3.519, 4.621, 8.692], [9.489, 7.71, 2.191], [8.007, 3.101, 7.342], [3.278, 8.095, 4.079], [0.644, 8.464, 3.622], [0.194, 6.603, 9.3], [7.173, 10.326, 3.806], [1.54, 3.029, 4.061], [2.835, 10.338, 9.3], [4.949, 9.93, 4.944], [6.451, 4.713, 0.529], [7.178, 7.213, 1.004], [0.981, 6.654, 0.845], [1.132, 1.196, 2.116], [1.02, 0.105, 7.187], [9.266, 0.414, 7.426], [1.315, 3.801, 8.997], [1.229, 8.432, 7.605], [3.965, 3.75, 4.83], [9.421, 7.979, 4.653], [11.22, 1.655, 9.624], [5.912, 7.503, 4.517], [5.764, 1.268, 4.444], [8.847, 3.317, 0.693], [9.748, 11.121, 11.162], [10.041, 4.062, 9.686], [7.759, 9.913, 1.323], [1.47, 5.909, 7.2], [3.082, 0.295, 0.522], [6.924, 11.053, 6.382], [7.435, 0.878, 11.07], [5.146, 11.096, 10.231], [2.173, 3.522, 6.624], [10.282, 8.563, 10.882], [0.374, 0.799, 4.645], [10.324, 2.616, 3.155], [5.189, 6.572, 10.523], [4.803, 6.014, 1.922], [0.009, 10.33, 9.21], [8.648, 9.103, 6.97], [6.354, 1.67, 8.786], [7.409, 10.508, 8.926], [10.648, 2.539, 7.394], [8.301, 5.337, 2.465], [8.918, 0.663, 2.294], [6.486, 4.785, 4.784], [2.004, 10.0, 5.272], [0.86, 10.231, 0.579], [10.294, 7.013, 6.93], [7.418, 2.634, 2.859], [0.157, 4.202, 0.803], [5.469, 3.089, 6.79], [2.363, 4.652, 2.09], [5.092, 5.763, 6.411], [2.805, 1.306, 5.52], [3.9, 4.079, 11.095], [7.713, 6.743, 6.25], [9.533, 5.947, 0.209], [4.915, 3.108, 2.437], [5.759, 0.647, 1.946], [0.072, 5.697, 3.104], [6.253, 4.29, 8.992]], "Si": [[6.189, 10.981, 4.944], [0.455, 7.056, 7.8], [5.812, 1.902, 2.924], [8.447, 0.084, 0.825], [8.882, 1.894, 3.356], [6.56, 3.079, 8.02], [1.87, 11.099, 1.485], [8.025, 10.508, 7.435], [11.026, 3.068, 8.916], [1.565, 0.26, 5.628], [5.222, 4.247, 5.716], [0.542, 1.925, 3.433], [0.961, 5.328, 1.784], [9.943, 4.274, 0.079], [10.851, 10.027, 10.796], [2.651, 2.908, 5.219], [2.047, 9.136, 3.885], [9.027, 7.703, 6.215], [8.579, 6.572, 1.49], [3.559, 0.239, 10.186], [6.573, 0.433, 9.763], [2.177, 4.62, 7.768], [4.816, 8.578, 3.971], [5.858, 6.262, 0.736], [6.364, 6.3, 5.479]]}}, "run_times": ["melt and quench on the learned potential PET-MAD-S 1.6 (with VASP's single points, to correct its pressure), 6 runs (99 to 102 atoms): 3,225 to 3,565 s each on 4 vCPUs (Intel Xeon).", "r²SCAN+rVV10 relaxation in VASP, 6 runs (99 to 102 atoms): 324 to 429 s each on 16 vCPUs (AMD EPYC).", "r²SCAN response to a field in VASP, 4 runs (99 to 102 atoms): 1,233 to 1,913 s each on 16 vCPUs (AMD EPYC).", "r²SCAN response to a field in VASP (again, by damped steps, as the Born charges had missed their sum rule), 3 runs (99 to 102 atoms): 1,184 to 1,600 s each on 16 vCPUs (AMD EPYC, Intel Xeon).", "r²SCAN+rVV10 force constants in VASP, 4 runs (99 to 102 atoms): 482 to 623 s each on 16 vCPUs (AMD EPYC).", "r²SCAN+rVV10 elastic constants in VASP, 6 runs (99 to 102 atoms): 667 to 1,170 s each on 16 vCPUs (AMD EPYC).", "HSE06 levels in VASP, 4 runs (99 to 102 atoms): 137 to 887 s each on 16 vCPUs (AMD EPYC).", "r²SCAN optical spectrum in VASP, 4 runs (99 to 102 atoms): 535 to 1,360 s each on 16 vCPUs (AMD EPYC)."]}